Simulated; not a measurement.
{"step": "cyclo[CH(SiCl3)CHCHCHCH]* → cyclo[CH(SiCl2)CHCHCHCH]* + Cl*", "face": "PtSi(011)", "about": "Part of a network of reactions for the thermal atomic layer deposition of PtSi on itself. The slab was cut from the crystal at rev-vdW-DF2's lattice (a = 5.657, b = 3.626, c = 5.967 Å), and is 8.2 Å thick, with its lowest 50% of atoms held and Si outermost. In rev-vdW-DF2 it had the lowest surface energy of 37 endings of 9 low-index faces that aren't polar, each in its smallest cell, at chemical potentials midway between those of the film's equilibria with its two neighbouring solids. In rev-vdW-DF2's tests of this slab with Cl, CO and an adatom, a finer k-mesh than the energies' moved an energy of adsorption by up to 0.02 eV (1.4%), and more held layers by 0.11 eV (9.7%), where the percentages are of those energies' mean size.", "method": "Plane-wave PAW DFT in our DFT code. rev-vdW-DF2 made the structures and vibrations, from starts that learned potentials proposed, and r²SCAN+rVV10, optB88-vdW and RPBE are single points on those structures. optB88-vdW is close kin to rev-vdW-DF2, so their agreement shows little, and RPBE has no dispersion, so it binds large fragments too weakly. A star marks what is adsorbed. Each fragment is alone in its cell on a clean face, where a film that grows is crowded and rough. Energies are electronic, with no zero-point energy unless they say so. The slab is Pt48Si48, with its lowest 48 atoms held, in a cell of 1.58 nm² by 27.5 Å, with a dipole correction. Its k-mesh is 2×2 shifted for structures and 2×2 shifted for energies, which are extrapolated from a Gaussian smearing of 0.2 eV. Each energy had a search for lower electronic states. rev-vdW-DF2's also tested for a magnet, and the other methods have spin only where it found one. Wavenumbers are with the slab held still, so by the reduced mass the stretch of a bond to one of its atoms is too low, by up to about half where that atom is much the lighter. Reactants and products are each at their lowest found, and apart, from runs that aren't among those timed here. For a metal complex that any cycle doses, a whole silane, H2, O2, O3 and N2O, that is only among the forms in which it lands from the gas. Free molecules and solids were relaxed in rev-vdW-DF2 too, in cells and meshes of their own, and each method has one cutoff for them and the slab. Atoms count as bonded within 1.22 times the sum of their covalent radii plus 0.1 Å, and hollows of different stacking aren't told apart.", "search": "The learned potential PET-MAD began 18 scans and 40 guesses with the bonds half made, and refined the lowest, which it also tried at 24 other places. Another learned potential climbed from 32 copies of the lowest tops. DFT tried 2 of the lowest paths, and a lower one may exist. Moves between sites and conformers are taken to be faster than the step. One calculator jumped between all these structures, which is the likely cause of any warning on its trajectory's energy.", "known_errors": ["Against 15 barriers of small molecules on Ru, Rh, Ir and NiAl, derived from measurements (three are those of functionals that match molecular beams, one of them RPBE), the mean absolute error was 0.41 eV (46% of the mean size) in rev-vdW-DF2, 0.50 (55%) in r²SCAN+rVV10, 0.35 (39%) in optB88-vdW and 0.16 (18%) in RPBE. On average rev-vdW-DF2 put the 7 from the gas 0.56 eV (77%) too low, the 5 splittings on the surface 0.29 eV (31%) too low and the 3 recombinations 0.28 eV (22%) too high. In rev-vdW-DF2, 29 differences between them of over 0.2 eV (0.87 on average) were 58% off, and 86% had the right sign. So rev-vdW-DF2 missed our pass mark (0.2 eV and 25%, with differences under 50% off and 85% right in sign). RPBE met it. Trends between faces are barely tested. No measured case had a halogen, a precursor or a large ligand, or was on Mo or a silicide.", "A random 162 steps were searched again on PET-MAD alone, about three times as hard and from another seed. In rev-vdW-DF2 its top was over 0.1 eV lower (about 14% of a typical barrier) in 24, and that much higher in 11. Only 10 of the lower ones were converged saddles that lead to the products, and those were at most 0.5 eV lower.", "As a test of the program alone, VASP made r²SCAN+rVV10 single points on the same structures for 1099 steps of smaller fragments without spin. Its barriers differed from our DFT code's by a mean 0.004 eV (0.6% of their mean size), and by at most 0.03."], "outcome": "The top is a saddle that was converged on DFT's forces, with a negative curvature along its mode. DFT relaxations from its two sides gave the structures before and after it. Those could stop at 0.05 eV/Å, so either may be a shelf and no true minimum.", "top_above_the_reactants_eV": {"rev-vdW-DF2": 1.09, "r²SCAN+rVV10": 1.12, "optB88-vdW": 1.1, "RPBE": 1.14, "range": "0.05 eV, 4% of their mean size (0.03 eV without RPBE)"}, "top_above_the_free_molecule_eV": {"rev-vdW-DF2": -1.06, "r²SCAN+rVV10": -1.4, "optB88-vdW": -1.1, "RPBE": 0.2, "range": "1.60 eV, 170% of their mean size (0.34 eV without RPBE)", "signs": "differ, but only by RPBE's"}, "reaction_energy_eV": {"rev-vdW-DF2": -1.0, "r²SCAN+rVV10": -1.11, "optB88-vdW": -0.96, "RPBE": -0.47, "range": "0.64 eV, 72% of their mean size (0.15 eV without RPBE)", "signs": "agree"}, "rates": {"about": "By transition-state theory, at kT/h over the highest in free energy of the top and the two sides, with no tunnelling, diffusion or count of equivalent paths. Where two fragments meet, a constant is per site, and is to be multiplied by both coverages. The adsorbate's atoms vibrate harmonically on a rigid slab, with imaginary modes and those under 50 cm⁻¹ raised to that, which understates the entropy of what is loosely bound.", "°C": [200, 300, 400], "forward": {"rev-vdW-DF2_zero_point_change_to_the_top_eV": -0.05, "rev-vdW-DF2_prefactor_over_the_top_at_300_°C_per_s": "8.8e+12", "log10_rate_constant_per_s": {"rev-vdW-DF2": [1.8, 3.8, 5.2], "r²SCAN+rVV10": [1.5, 3.5, 5.0], "optB88-vdW": [1.7, 3.7, 5.1], "RPBE": [1.3, 3.3, 4.8], "range": [0.5, 0.5, 0.4], "range_without_RPBE": [0.3, 0.3, 0.2]}}, "backward": {"rev-vdW-DF2_zero_point_change_to_the_top_eV": -0.03, "rev-vdW-DF2_prefactor_over_the_top_at_300_°C_per_s": "2.0e+13", "log10_rate_constant_per_s": {"rev-vdW-DF2": [-8.6, -4.8, -2.0], "r²SCAN+rVV10": [-10.1, -6.0, -3.1], "optB88-vdW": [-8.3, -4.5, -1.8], "RPBE": [-3.6, -0.6, 1.5], "range": [6.5, 5.4, 4.6], "range_without_RPBE": [1.8, 1.5, 1.3]}}, "from_the_gas": {"about": "Of an ideal gas that is trapped at every collision, and then either leaves or takes this step, on 15 sites a nm².", "collisions_per_site_and_s_at_10_Pa": [5700.0, 5200.0, 4800.0], "log10_chance_per_collision": {"rev-vdW-DF2": [0.0, 0.0, 0.0], "r²SCAN+rVV10": [0.0, 0.0, 0.0], "optB88-vdW": [0.0, 0.0, 0.0], "RPBE": [-8.7, -8.2, -7.8], "range": [8.7, 8.2, 7.8], "range_without_RPBE": [0.0, 0.0, 0.0]}}}, "in_rev-vdW-DF2": {"apart": {"cyclo[CH(SiCl3)CHCHCHCH]*": "C to 1 Si (×2)", "Cl*": "Cl to 1 Si", "cyclo[CH(SiCl2)CHCHCHCH]*": "Si to 1 Pt; C to 1 Si (×2)"}, "along_the_path": {"before": {"eV_against_the_top_on_the_structures_mesh": -1.11, "parting_Si2–Cl3_Å": 2.05, "bonded": "C to 1 Si (×2)"}, "top": {"eV_against_the_top_on_the_structures_mesh": 0.0, "parting_Si2–Cl3_Å": 2.87, "bonded": "Cl to 1 Si; C to 1 Si (×2)"}, "after": {"eV_against_the_top_on_the_structures_mesh": -0.13, "parting_Si2–Cl3_Å": 4.04, "bonded": "Cl to 1 Si; C to 1 Si (×2)"}}, "at_the_top": {"bonds_to_the_slab_Å": {"Cl3–Si(s)": [2.18], "C7–Si(s)": [1.97], "C13–Si(s)": [1.97]}, "own_bonds_Å": {"Cl1–Si2": 2.07, "Si2–Cl4": 2.07, "Si2–C5": 1.92, "C5–C7": 1.55, "C7–C9": 1.5, "C9–C11": 1.35, "C5–C13": 1.55, "C11–C13": 1.5}, "bader_charge_e": -1.58, "bader_charges_e": {"Cl1": -0.72, "Si2": 2.14, "Cl3": -0.69, "Cl4": -0.71, "C5": -0.63, "C7": -0.56, "C9": -0.04, "C11": -0.04, "C13": -0.56}, "work_function_eV": {"clean": 5.07, "with_it": 4.91}, "moment_of_the_cell_μB": 0.64, "largest_move_of_a_slab_atom_Å": 0.15, "wavenumbers_cm-1": "69i 20 51 55 85 95 101 125 140 177 196 213 258 271 352 428 531 542 637 685 738 756 768 858 887 912 966 987 1033 1066 1096 1156 1164 1210 1226 1314 1558 2831 2963 2992 3098 3117", "structure_Å": "Cl1 0.00 0.00 4.03; Si2 1.70 1.01 3.41; Cl3 0.36 3.10 1.98; Cl4 2.96 1.26 5.04; C5 2.52 0.13 1.92; H6 2.01 0.66 1.09; C7 2.28 -1.40 1.85; H8 1.40 -1.76 2.39; C9 3.59 -1.96 2.32; H10 3.73 -3.02 2.56; C11 4.57 -1.03 2.32; H12 5.61 -1.22 2.56; C13 4.07 0.30 1.85; H14 4.47 1.16 2.42; Si(s) -0.18 3.55 -0.08; Si(s) 2.14 -1.93 -0.04; Si(s) 4.52 0.58 -0.05"}}, "notes": ["cyclo[CH(SiCl3)CHCHCHCH]* is taken as it lands from the gas, with no full bond from its Si to the slab. A form with one may be much lower, and may be the one in which it lands on another face.", "The top's structure and vibrations were found without spin. Its single point has spin, which lowers it by 0.04 eV in rev-vdW-DF2."], "run_times": ["a search for a fragment's poses with the learned potential PET-MAD (110 atoms): 1,402 s on 16 vCPUs (AMD EPYC).", "a search for a step's saddles with the learned potential PET-MAD (110 atoms): 1,261 s on 16 vCPUs (Intel Xeon).", "rev-vdW-DF2 search for a saddle and its ends in our DFT code, with the learned potential PET-MAD choosing the steps, 2 runs (110 atoms): 747 to 915 s each on 16 vCPUs (AMD EPYC).", "rev-vdW-DF2 relaxation of a slab in our DFT code (96 atoms): 43 s on 16 vCPUs (AMD EPYC).", "rev-vdW-DF2 single point on a slab in our DFT code, with a search for lower electronic states, 3 runs (96 to 110 atoms): 36 to 681 s each on 16 vCPUs (AMD EPYC, Intel Xeon).", "r²SCAN+rVV10 single point on a slab in our DFT code, with a search for lower electronic states, 2 runs (96 to 110 atoms): 139 to 789 s each on 16 vCPUs (AMD EPYC, Intel Xeon).", "optB88-vdW single point on a slab in our DFT code, with a search for lower electronic states, 2 runs (96 to 110 atoms): 39 to 608 s each on 16 vCPUs (AMD EPYC, Intel Xeon).", "RPBE single point on a slab in our DFT code, with a search for lower electronic states, 2 runs (96 to 110 atoms): 25 to 273 s each on 16 vCPUs (AMD EPYC, Intel Xeon).", "searches for saddles and their ends with a learned potential, and not DFT (110 atoms): 20 s on one shared H100.", "rev-vdW-DF2 force constants of an adsorbate by finite differences in our DFT code, 3 runs (110 atoms): 648 to 1,296 s each on 16 vCPUs (AMD EPYC, Intel Xeon)."]}